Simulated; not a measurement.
{"title": "On bare NiO(100), one Ni atom takes 1 HCOO", "sort": "removal by an acid", "process": "A model of a step in thermal atomic layer etching. Materials and reagents are varied systematically, so this pair needn't be a known or workable etch.", "surface": "bare NiO(100). The reacting atom is one of the top Ni atoms, chosen for its low coordination. It starts with 5 O as neighbours.", "notation": "Each energy is that of its equation's right side less the left, so it's negative where energy is released. What isn't in square brackets is a gas.", "series": [{"series": "On oxides, a metal atom takes 1 HCOO", "what_changes": "the surface", "here": "bare NiO(100)"}, {"series": "On the (100) face of a rock-salt oxide, a metal atom takes 1 HCOO", "what_changes": "the compound", "here": "NiO"}, {"series": "On bare NiO(100), one Ni atom takes 1 of an anionic ligand", "what_changes": "the ligand", "here": "HCOO"}, {"series": "On bare NiO(100), one Ni atom takes one HCOO after another", "what_changes": "their number", "here": 1}], "method": {"slab": "The slab was cut from the crystal, at r²SCAN+rVV10's lattice, as a stoichiometric and nonpolar one whose ending the learned potential PET-MAD chose. Both its sides were relaxed in r²SCAN+rVV10 before its lowest atoms were held. Its ions start in high spin, in an antiferromagnetic order. The searches for lower electronic states keep that order, and no Hubbard U is used. For this record DFT relaxed all but the 64 held atoms of the slab's 160 (Ni₈₀O₈₀), in a periodic cell of 11.75 by 12.08 Å at 76° (1.38 nm²) that is 27.5 Å high.", "dft": "Plane-wave PAW DFT in our DFT code, with a cutoff of 570 eV (around which the plane waves fade out), the Γ point alone, Gaussian smearing of 0.02 eV and a dipole correction. Each gas is one molecule in a box, at the same cutoff. Structures were converged on r²SCAN+rVV10's own forces, to 0.03 eV/Å unless a doubt says otherwise, by our optimiser, in which a learned potential only chooses the next point. Each energy is then a single point with a search for lower electronic states, magnetic ones included. The values in HSE06-D3(BJ), rev-vdW-DF2, RPBE and ωB97M-V are such single points on r²SCAN+rVV10's structures, and not those methods' own minima or saddles. RPBE has no dispersion term, so can put a state that dispersion binds, as it does a large adsorbed molecule, far too high.", "search": "Each changed surface was searched with the potential PET-MAD-S 1.6, learned from r²SCAN without spin, with D3(BJ) added, in 432 relaxations from random starts, short hot dynamics, ligands placed anew, hops of anions and hops of protons. That potential was shown Mg in place of Ni, and Zn for the reacting atom. The lowest forms were then annealed and ranked again by a second learned potential, for further starts. Only forms in which every ligand is whole and bonded to the reacting atom, and no other metal atom has moved by over 1.6 Å, were counted. Those counts include a deeper search, from new starts and with more moves of anions, for the surface with 1 HCOO on its Ni atom and 1 H on its O atoms. Molecules' shapes and spins were searched with the learned potential OrbMol-v2. DFT relaxed the lowest one or few of each, and its own lowest is given. A lower form may exist."}, "known_errors": ["This sort missed our check against whether acetylacetone etches oxide powders continuously, a little or not at all, which tests only an order. Over 9 cases, the energy of an atom's whole removal from one flat face in r²SCAN+rVV10 put 7 of 20 like pairs (35%) in the measured order, where the mark was 75% and chance gives 50%. So these energies alone don't tell which oxides an acid etches. No other acid was tested. Split afterwards, 4 of 6 pairs of one valence were right, but only 3 of the other 14. The likely reason is that these energies lack the entropy of the gas that is used up, and so favour a metal that takes more ligands.", "A search with twice the effort and another seed led DFT to a form of one of the changed surfaces over 0.1 eV lower in 11 of 46 repeated cases (by up to 1.33 eV). Those repeats were made without any deeper search. On halides, slabs with 1.5 to 2.1 times the atoms changed 12 cases' energies by 0.076 eV on average (2.1% of their mean size), and by at most 0.22. VASP, on the same structures and where it found the same total moments, changed 26 cases' energies by 0.035 eV on average (1.3% of their mean size), and by at most 0.18. A finer k-mesh changed 24 cases' energies by 0.007 eV on average (0.2% of their mean size), and by at most 0.08.", "With two or more ligands on the atom, one search alone can miss a far lower form. ", "Molecules and crystals passed our check of the changes between like cases, against measured or tabulated enthalpies, which include the vibrations that these energies lack. r²SCAN+rVV10's mean errors, with their shares of the enthalpies' mean size, were 0.17 eV (5%) for 19 sublimations of halides, 0.10 eV (9%) for 13 gaseous dimers and adducts, 0.31 eV (33%) for 9 gas reactions that each exchange two to four F for Cl (half of it from InF₃ alone) and 0.33 eV (35%) for 4 reactions that form gaseous acetylacetonates. In the first two groups its values mostly lie above the enthalpies. On r²SCAN+rVV10's structures the four shares were 4, 8, 50 and 52% in HSE06-D3(BJ); 11, 10, 39 and 46% in rev-vdW-DF2; 43, 42, 41 and 53% in RPBE; 4, 5, 35 and 24% in ωB97M-V.", "Energies are electronic ones, extrapolated to no smearing, with no zero-point, thermal or entropy terms and no spin–orbit coupling. They hold for this slab and coverage, and the slab's size wasn't varied for this case.", "These are differences between minima. No barrier was calculated, nor any decomposition of the ligands, and each gas is the one written molecule, though some would condense or form larger ones."], "values": [{"quantity": "energy to take up the last ligand from its acid", "definition": "[the starting surface] + HCOOH → [the surface with 1 HCOO on its Ni atom and 1 H on its O atoms]", "eV": {"r²SCAN+rVV10": -1.51, "HSE06-D3(BJ)": -1.36, "rev-vdW-DF2": -1.3, "RPBE": -0.56, "ωB97M-V": -1.4}, "agreement": "The 4 methods with dispersion agree on the sign, and span 0.21 eV, or 14% of r²SCAN+rVV10's value. RPBE, without dispersion, has the same sign as r²SCAN+rVV10."}], "notes": ["HSE06-D3(BJ)'s values are less sure, since the program warned of the starting surface and the surface with 1 HCOO on its Ni atom and 1 H on its O atoms (dispersion reference change).", "D3's coefficients for Ni switch near these structures, by a step of about 0.07 eV for each such atom, so HSE06-D3(BJ)'s values, and any that build on them, are less sure."], "states": {"about": "All of these are r²SCAN+rVV10's, unless a key names another method. An atom's number is its place in the cell, and a bonded neighbour is any atom within about 1.3 times the sum of the covalent radii. Atoms' moments are Hirshfeld's. A slab's gap and edges are those of the whole thin slab at its k-points, surface states and underside included, so they aren't the material's own. The dipole is the whole cell's, and is positive where its positive end is on top. Numbers differ from state to state. Positions are those of the reacting atom, its ligands and their bonded neighbours, or of the atoms around a vacancy, with the vacuum along +z.", "each": [{"state": "the starting surface", "formula": "Ni₈₀O₈₀", "bonded_neighbours_Å": {"Ni76": "O123 2.05, O131 2.07, O142 2.07, O139 2.08, O138 2.08"}, "bonds_that_tie_it_to_the_surface_Å": {"Ni76": [2.05, 2.07, 2.07, 2.08, 2.08]}, "bader_charges_e": {"Ni76": 1.24}, "moments_muB": {"cell": 0.0, "Ni76": -1.6, "sizes on the other Ni": "1.55 to 1.60"}, "gap_eV": {"r²SCAN+rVV10": 1.92, "HSE06-D3(BJ)": 3.71}, "band_edges_from_the_vacuum_eV": {"r²SCAN+rVV10": {"highest_filled": -4.81, "lowest_empty": -2.89}, "HSE06-D3(BJ)": {"highest_filled": -5.58, "lowest_empty": -1.87}}, "dipole_e_Å": 0.0, "positions_Å": "Ni76 4.41 7.27 14.25; O123 4.41 7.30 12.20; O131 2.94 5.81 14.26; O138 2.94 8.74 14.26; O139 5.88 8.74 14.26; O142 5.88 5.81 14.26"}, {"state": "the surface with 1 HCOO on its Ni atom and 1 H on its O atoms", "formula": "Ni₈₀CH₂O₈₂", "other_starts_relaxed_by_dft_lie_higher_by_eV": [0.01, 0.01, 0.07], "bonded_neighbours_Å": {"Ni76": "O163 1.98, O139 2.03, O138 2.10, O123 2.13, O142 2.15", "H165": "O131 0.97"}, "bonds_that_tie_it_to_the_surface_Å": {"Ni76": [2.03, 2.1, 2.13, 2.15]}, "ligands'_bonds_to_metal_atoms_Å": ["HCOO: O161–Ni71 2.00, O163–Ni76 1.98"], "rise_from_its_starting_place_Å": 0.12, "bader_charges_e": {"Ni76": 1.28, "O161": -1.24, "O163": -1.25, "sum over the ligands": -0.73}, "moments_muB": {"cell": 0.0, "Ni76": -1.6, "sizes on the other Ni": "1.55 to 1.61"}, "gap_eV": {"r²SCAN+rVV10": 1.84, "HSE06-D3(BJ)": 3.69}, "band_edges_from_the_vacuum_eV": {"r²SCAN+rVV10": {"highest_filled": -4.96, "lowest_empty": -3.12}, "HSE06-D3(BJ)": {"highest_filled": -5.81, "lowest_empty": -2.12}}, "dipole_e_Å": -0.14, "positions_Å": "Ni71 4.41 10.17 14.41; Ni76 4.46 7.40 14.36; O123 4.39 7.26 12.24; O131 2.90 5.76 14.62; O138 2.85 8.73 14.20; O139 5.96 8.75 14.19; O142 5.88 5.78 14.26; O161 4.38 9.84 16.38; C162 4.31 8.70 16.90; O163 4.33 7.57 16.34; H164 4.23 8.68 18.00; H165 3.02 5.92 15.57"}, {"state": "HCOOH", "formula": "CH₂O₂", "bonded_neighbours_Å": {"H1": "O2 0.97"}, "bader_charges_e": {"H1": 0.59, "O4": -1.21}}]}, "run_times": ["r²SCAN+rVV10 relaxation in our DFT code, with the learned potential PET-MAD choosing the steps, 5 runs (160 to 165 atoms): 342 to 559 s each on 16 vCPUs (AMD EPYC).", "r²SCAN+rVV10 single point in our DFT code, with a search for lower electronic states, 5 runs (160 to 165 atoms): 164 to 218 s each on 16 vCPUs (AMD EPYC).", "search for low forms with the learned potential PET-MAD and D3(BJ), 4 runs (161 to 165 atoms): 908 to 3,890 s each on 16 vCPUs (AMD EPYC, Intel Xeon).", "search for low forms with the learned potential PET-MAD and D3(BJ) (160 atoms): 2,071 s on 32 vCPUs (AMD EPYC).", "rev-vdW-DF2 single point in our DFT code, with a search for lower electronic states, 2 runs (160 to 165 atoms): 80 to 93 s each on 16 vCPUs (AMD EPYC).", "RPBE single point in our DFT code, with a search for lower electronic states, 2 runs (160 to 165 atoms): 66 to 94 s each on 16 vCPUs (AMD EPYC).", "HSE06-D3(BJ) single point in our DFT code, with a search for lower electronic states (160 atoms): 31 s on one H200.", "ωB97M-V single point in our DFT code, with a search for lower electronic states (160 atoms): 80 s on one H200.", "anneals by molecular dynamics, and relaxations with a learned potential, and not DFT (165 atoms): 120 s on one shared H100.", "HSE06-D3(BJ) single point in our DFT code, with a search for lower electronic states (165 atoms): 38 s on one H100.", "ωB97M-V single point in our DFT code, with a search for lower electronic states (165 atoms): 98 s on one H100.", "search for a molecule's low forms with the learned potential OrbMol-v2 (5 atoms): 11 s on 8 vCPUs (AMD EPYC).", "r²SCAN+rVV10 relaxation of a molecule in our DFT code, with the learned potential OrbMol-v2 choosing the steps (5 atoms): 16 s on 16 vCPUs (AMD EPYC).", "r²SCAN+rVV10 single point of a molecule in our DFT code, with a search for lower electronic states (5 atoms): 40 s on 8 vCPUs (AMD EPYC).", "rev-vdW-DF2 single point of a molecule in our DFT code, with a search for lower electronic states (5 atoms): 21 s on 8 vCPUs (AMD EPYC).", "RPBE single point of a molecule in our DFT code, with a search for lower electronic states (5 atoms): 13 s on 8 vCPUs (AMD EPYC).", "HSE06-D3(BJ) single point of a molecule in our DFT code, with a search for lower electronic states (5 atoms): 28 s on 8 vCPUs (AMD EPYC).", "ωB97M-V single point of a molecule in our DFT code, with a search for lower electronic states (5 atoms): 72 s on 8 vCPUs (AMD EPYC)."]}